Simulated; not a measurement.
{"formula": "Y2FeGa8", "space_group": "P4/mmm", "property": "surface energy and work function", "of": {"face": "(0 0 1)", "terminations": ["2 Ga, with Fe at 1.30 Å beneath it as cut", "YGa, with 2 Ga at 2.15 Å and YGa at 4.30 Å beneath it as cut"]}, "method": {"name": "r²SCAN on a slab", "program": "dft", "known_error": "In our r²SCAN tests on four faces of Fe and Ni, work functions were 0.25 to 1.0 eV too low, and Fe's mean surface energy matched measurement; other magnets' are untested."}, "notes": ["The slab was started in the crystal's magnetic order, and no other was tried at the face.", "The surface stress is rough: in our test on one face of a metal, it went from 0.8 to 1.9 N/m with the mesh and the thickness.", "The moments are sizes, for each element's outermost atoms, however deep those lie. Each is within a sphere whose radius is about 0.4 of its atom's shortest bond, so a change in that bond at the face changes the value by that alone.", "The cut breaks 22.4 Ga–Ga (2.98 Å) and 22.4 Y–Ga (2.99 Å) bonds per nm², for the two new faces together.", "The slab's two sides differ, so its energy and stress are their means, and any pair of numbers is in the order of the terminations.", "The slab is bare and stoichiometric. A learned potential (PET-OMat) chose its cut and starting positions, from which r²SCAN relaxed it, with its middle held. A reconstruction may have been missed, and no other thickness was tried.", "The remaining notes are on the crystal's structure and ground state.", "r²SCAN puts the magnetic metals Cr, Fe and Co too low in energy beside many of their compounds, so one that has been made can seem unstable, most of all where that element is among its competing phases.", "r²SCAN can give a metal moments that are too large, or that the real one lacks, and can choose the wrong order."], "structure": {"cell": {"a": 4.222, "c": 11.124}, "sites": [["Y", "2g", 0, 0, 0.3074], ["Fe", "1a", 0, 0, 0], ["Ga", "2e", 0, 0.5, 0.5], ["Ga", "2h", 0.5, 0.5, 0.3058], ["Ga", "4i", 0, 0.5, 0.1168]], "relaxed_in": "r²SCAN", "starting_structure": "a calculated one from the Alexandria database", "slab": {"atoms": 22, "thickness_A": 11.1, "surface_cell": {"a": 5.97, "b": 5.97, "gamma": 90.0}}}, "values": {"mean_surface_energy_J_per_m2": 1.1, "work_function_eV": [4.14, 3.02], "mean_tensile_surface_stress_averaged_over_directions_N_per_m": 1.6, "outer_atoms_move_out_from_slab_middle_A": [{"Ga": -0.01}, {"Ga": -0.2, "Y": 0.0}], "moment_within_spheres_of_topmost_atoms_μB": [{"Fe": 2.12}, {"Fe": 2.12}], "their_moment_within_spheres_in_the_crystal_μB": [{"Fe": 2.05}, {"Fe": 2.05}]}, "ground_state": {"method": "r²SCAN", "program": "dft", "energy_above_hull_meV_per_atom": 30, "magnetic_order": "antiferromagnetic"}, "run_times": {"this_property": ["The learned potential PET-OMat, first guess at the structure, which DFT may not use (22 atoms): 11 s on 4 vCPUs (AMD EPYC).", "The learned potential PET-OMat, screening and relaxations of candidate slabs, 3 runs (at most 96 atoms): from 63 s (1 face) to 3.8 min (9 faces) on 16 vCPUs, summing to 6.0 min.", "r²SCAN relaxation in a fixed cell, 4 runs (spin-polarised, cell with vacuum): from 50 s (22 atoms, 49 k-points, 5 steps) to 37 min (66 atoms, 20 k-points, 16 steps) on 16 vCPUs (Intel Xeon), summing to 64 min.", "r²SCAN single point, 7 runs (spin-polarised): from 55 s (22 atoms, 100 k-points, cell with vacuum) to 11 min (66 atoms, 35 k-points, cell with vacuum) on 16 vCPUs, summing to 30 min.", "Together these used 27 vCPU-hours.", "These runs were for 4 cuts of its faces together."]}}